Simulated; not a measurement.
{"formula": "Zn", "space_group": "P6_3/mmc", "property": "relaxed structure and ground state", "method": {"name": "optB86b-vdW", "program": "VASP 6.6.1", "in_general": "The crystal is relaxed with density functional theory in VASP, a plane-wave PAW code, using optB86b-vdW, a nonlocal van der Waals functional, with spin. DFT starts from a learned potential's guess (PET-MAD or PET-OMat) where that lies near the starting structure, and from the starting structure too where the guess goes far. A few collinear magnetic orders are tried wherever a moment survives, and the relaxation keeps the starting symmetry unless such an order lowers it. All this is at 0 K, for perfectly ordered crystals, without zero-point energy, spin–orbit coupling or a Hubbard U. VASP gives the energies, forces and stresses, and our own optimiser moves the atoms and the cell, with the stress corrected for the finite cutoff."}, "values": {"volume_Å3_per_atom": 14.81, "density_g_per_cm3": 7.33, "formation_energy_eV_per_atom": 0.0, "band_gap_eV": 0.0, "magnetic_order": "none"}, "structure": {"cell": {"a": 2.609, "c": 5.026}, "sites": [["Zn", "2c", "1/3", "2/3", 0.25]], "relaxed_in": "optB86b-vdW", "starting_structure": "a measured one from the Crystallography Open Database", "before_relaxation": {"space_group": "P6_3/mmc", "cell": {"a": 2.665, "c": 4.947}, "sites": [["Zn", "2c", "1/3", "2/3", 0.25]]}}, "measured": ["Measured at an unlisted temperature: a = 2.665 Å and c = 4.947 Å (Wyckoff, Crystal Structures, volume 1, 1963; COD 9008522). The relaxed volume is 2.6% smaller."], "notes_on_the_results": {"notes": ["Relaxed Zn: space group P6_3/mmc, 2 atoms in the primitive cell, 14.81 Å³ per atom, 7.33 g/cm³", "Neighbours: Zn has 12 Zn (6 at 2.61 and 6 at 2.93 Å) [anticuboctahedron].", "DFT ends in this structure both from the starting structure and from a learned potential's guess.", "Formation energy: 0.000 eV per atom, from hcp Zn (space group P6_3/mmc).", "Magnetism: no moments. No lower state came from starting with parallel spins.", "Band gap (optB86b-vdW): none, so it is a metal. The density of states at the Fermi level, averaged over about 0.1 eV, is 0.21 per eV per atom."]}, "run_times": {"this_calculation": ["VASP, optB86b-vdW single point, 4 runs (2 atoms, light settings): from 8 s (196 k-points, spin-polarised) to 19 s (1,800 k-points, spin-polarised) on 16 vCPUs, summing to 50 s.", "The learned potential PET-OMat, finite-difference Hessian to precondition DFT's relaxation, 7 runs (2 atoms): 8 to 10 s each on 4 vCPUs (AMD EPYC), summing to 63 s.", "VASP, optB86b-vdW relaxation, 7 runs (2 atoms): from 43 s (847 k-points, 5 steps) to 2.5 min (2,048 k-points, 9 steps) on 16 vCPUs, summing to 10 min.", "VASP, optB86b-vdW single point with band energies (2 atoms, 1,800 k-points, bands at 282 k-points): 19 s on 16 vCPUs (AMD EPYC).", "Together these used 3.1 vCPU-hours."]}}